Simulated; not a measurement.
{"formula": "WMo3Se4S4", "space_group": "P3m1", "property": "band gap", "method": {"name": "HSE06, without phonons or spin–orbit coupling, but for the values that name the coupling", "program": "dft"}, "notes": ["The change that spin–orbit coupling makes to the gap is from HSE06 made self-consistent with it."], "values": {"band_gap_eV": 0.93, "gap_type": "indirect", "valence_top_at": "Γ", "conduction_bottom_at": "K", "least_direct_gap_eV": 1.07, "least_direct_gap_at": "K", "band_gap_with_spin_orbit_eV": 0.9, "least_direct_gap_with_spin_orbit_eV": 0.97}, "structure": {"cell": {"a": 3.235, "c": 25.587}, "sites": [["W", "1a", 0, 0, 0], ["Mo", "1a", 0, 0, 0.4911], ["Mo", "1b", "1/3", "2/3", 0.2416], ["Mo", "1b", "1/3", "2/3", 0.7497], ["Se", "1a", 0, 0, 0.6839], ["Se", "1a", 0, 0, 0.8154], ["Se", "1b", "1/3", "2/3", 0.4254], ["Se", "1b", "1/3", "2/3", 0.5569], ["S", "1a", 0, 0, 0.1815], ["S", "1a", 0, 0, 0.3017], ["S", "1b", "1/3", "2/3", 0.0602], ["S", "1b", "1/3", "2/3", 0.9397]], "relaxed_in": "r²SCAN+rVV10", "starting_structure": "a calculated one from the Alexandria database"}, "ground_state": {"method": "r²SCAN+rVV10", "program": "dft", "energy_above_hull_meV_per_atom": 14, "band_gap_eV": 0.61, "band_gap_with_spin_orbit_eV": 0.59, "magnetic_order": "none"}, "notes_on_the_results": {"on_the_method": {"known_error": "In our tests on 27 semiconductors to which it gave under 1 eV, HSE06 missed the measured gap by 0.2 eV on average."}}, "run_times": {"this_property": ["HSE06 single point with band energies, 2 runs (12 atoms): 23 s (25 k-points, bands at 1 k-point) and 81 s (144 k-points, bands at 4 k-points) on 16 vCPUs (AMD EPYC).", "HSE06 single point (12 atoms, 144 k-points): 2.7 min on 16 vCPUs (AMD EPYC).", "HSE06+SOC single point with band energies (12 atoms, 25 k-points, bands at 1 k-point): 3.4 min on 16 vCPUs (AMD EPYC).", "Together these used 2.1 vCPU-hours."]}}